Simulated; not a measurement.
{"formula": "BaYZn3CoO7", "space_group": "Cmc2_1", "property": "magnetic ground state among collinear orders", "method": {"name": "r²SCAN+U (U = 2.3 eV on Co)", "program": "dft", "known_error": "On oxides and halides with a U in our tests, it told rightly whether a magnet has a net moment or is an antiferromagnet in 158 of 184, missed measured ordered moments by 0.3 μB on average, and gave an order to 10 of 11 that really have none. Its competing phases and elements may have used any of our builds. Put on one zero, their energies agreed within 0.13 meV per atom in nine of ten, but about one magnetic run in fifty ended in another state."}, "notes": ["The moments are spins alone, and a site's is that within a sphere whose radius is about 0.4 of its atom's shortest bond.", "A label such as O3 counts that element's sites, in the structure's order.", "In our tests on oxides, the gap in r²SCAN with a U missed measured ones by 0.5 eV on average, and was about as often too wide as too narrow.", "With a U, an order of the d orbitals can distort a crystal far more than it really does."], "caution": "Some of these results are doubtful; see the notes after them.", "structure": {"cell": {"a": 6.314, "b": 11.074, "c": 10.251}, "sites": [["Ba", "4a", 0, 0.1833, 0], ["Y", "4a", 0, 0.1688, 0.3518], ["Zn", "4a", 0, 0.3297, 0.6714], ["Zn", "8b", 0.2416, 0.0819, 0.6696], ["Co", "4a", 0, 0.4991, 0.9223], ["O", "4a", 0, 0.0155, 0.2118], ["O", "4a", 0, 0.3429, 0.477], ["O", "4a", 0, 0.4997, 0.7357], ["O", "8b", 0.2305, 0.4073, 0.9769], ["O", "8b", 0.2455, 0.252, 0.224]], "relaxed_in": "r²SCAN+U (U = 2.3 eV on Co)", "starting_structure": "a calculated one from the Materials Project"}, "values": {"magnetic_order": "antiferromagnetic", "kind_of_order_is_decided_in_this_method": true, "net_moment_μB_per_formula_unit": 0.0, "site_moments_μB": {"Co": [2.82, -2.82], "O3": [0.14, -0.14], "O4": [0.19, -0.19], "O2": [0.2, -0.2]}, "list_of_orders": [{"order": "the ground state's order (spins opposed in none of the Co–Co pairs at 5.13 Å, none at 6.31 Å and all at 6.37 Å)", "energy_meV_per_magnetic_atom": -2.4}, {"order": "spins opposed in none of the Co–Co pairs at 5.13 Å, all at 6.31 Å and half at 6.37 Å", "energy_meV_per_magnetic_atom": -2.1}, {"order": "spins opposed in half of the Co–Co pairs at 5.13 Å, none at 6.31 Å and all at 6.37 Å", "energy_meV_per_magnetic_atom": -0.6}, {"order": "spins opposed in half of the Co–Co pairs at 5.13 Å, all at 6.31 Å and half at 6.37 Å", "energy_meV_per_magnetic_atom": -0.3}, {"order": "parallel spins", "energy_meV_per_magnetic_atom": 0}, {"order": "spins opposed in all of the Co–Co pairs at 5.13 Å, none at 6.31 Å and all at 6.37 Å", "energy_meV_per_magnetic_atom": 1.2}]}, "ground_state": {"method": "r²SCAN+U", "program": "dft", "energy_above_hull_meV_per_atom": 14}, "notes_on_the_results": {"notes": ["By their coarse meshes of k-points, the list's energies can be several meV off.", "The crystal's relaxation began in space group P6_3mc with 26 atoms in the primitive cell, and didn't keep that symmetry.", "Spins are parallel out to 6.31 Å, and opposed in all of the Co–Co pairs at 6.37 Å and in none at 8.13 Å. The spins form alternating (010) layers, 5.5 Å apart. In the usual hexagonal axes of the undistorted crystal, they are (100) layers.", "This is the lowest state found from ten collinear starts. The list's distances and energies, per Co, are from rougher runs with fewer k-points, on the structure relaxed from parallel spins. With the full k-points, and relaxed only where that promised a gain, this state lies 2.4 meV per Co below parallel spins. Relaxing this order promised next to no gain, so its structure is the one to which the parallel start relaxed. The list leaves out further states, from +1.4 up.", "The electrons with a U may settle in several states, and this is the lowest that a search found in this cell. The orbitals with a U have less symmetry than the starting structure, and the atoms were free to follow. A run that starts from free atoms' orbitals, with high parallel spins, ends instead in a metal. That lies 29 meV per atom above the lowest state that a search of the orbitals finds, with both on a starting guess that a learned potential had relaxed and DFT hadn't."]}}